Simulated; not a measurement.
{"formula": "EuDyCuS3", "space_group": "Pnma", "property": "Bader charges", "method": {"name": "r²SCAN, with Bader's analysis of the density", "program": "our DFT code", "known_error": "In our tests on ten compounds of lanthanides with 4f in the core, our DFT code's charge on the lanthanide was 0.03 to 0.08 e higher than VASP's, and no other element's differed by more."}, "notes": ["A Bader charge is not an oxidation state: in a salt it's usually smaller, and in an alloy it also counts how the atoms share the space.", "Our own script averages the atoms' charges, and gives any maximum of the density on a bond between two like atoms of a non-metal or metalloid to those atoms.", "The remaining notes are on the crystal's structure and ground state.", "Dy is calculated as trivalent, with its 4f electrons held in the core, so their moment and levels are left out. Its PAW file is pslibrary's, regenerated with an added f projector that was set by agreement with VASP.", "r²SCAN can make the volume of a compound of divalent Eu 5% too small.", "r²SCAN puts europium's filled 4f states too high, so the real gap may be much wider than r²SCAN's.", "r²SCAN can choose the wrong magnetic order, or give one to a crystal that really has none."], "caution": "The crystal's structure or ground state is in some doubt; see the notes after the results.", "values": {"mean_charges_e": {"Eu": 1.52, "Dy": 1.91, "Cu": 0.39, "S": -1.27}, "mean_basin_volumes_Å3": {"Eu": 19.8, "Dy": 15.2, "Cu": 12.9, "S": 26.5}}, "structure": {"cell": {"a": 10.229, "b": 3.897, "c": 12.779}, "sites": [["Eu", "4c", 0.2202, 0.25, 0.0005], ["Dy", "4c", 0.4802, 0.25, 0.7596], ["Cu", "4c", 0.2684, 0.25, 0.275], ["S", "4c", 0.0975, 0.25, 0.3933], ["S", "4c", 0.2351, 0.25, 0.6708], ["S", "4c", 0.4511, 0.25, 0.3826]], "relaxed_in": "r²SCAN", "starting_structure": "a calculated one from the Materials Project"}, "ground_state": {"method": "r²SCAN", "program": "our DFT code", "energy_above_hull_meV_per_atom": 0, "magnetic_order_without_the_4f_moments_of_Dy": "antiferromagnetic", "kind_of_order_is_decided_in_this_method": false}, "notes_on_the_results": {"notes": ["The remaining notes are on the crystal's structure and ground state.", "The magnetic order is undecided, since the lowest states are too close to rank with confidence."]}, "run_times": {"this_property": ["Our DFT code, r²SCAN single point with Bader charges (24 atoms, 84 k-points, spin-polarised): 99 s on 16 vCPUs (AMD EPYC)."]}}